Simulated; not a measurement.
{"formula": "Ni3Cu2Al2", "space_group": "C2/m", "property": "Bader charges", "method": {"name": "r²SCAN, with Bader's analysis of the density", "program": "our DFT code", "known_error": "In our tests on over 100 crystals, our DFT code's and VASP's mean charges of an element differed by 0.01 e in the median, and by about 0.3 e at most, in perchlorates, where our DFT code's match a calculation with all the electrons."}, "notes": ["Sites are numbered by element in the order of the structure's list, and are given only where an element's atoms differ by 0.05 e or more.", "A Bader charge is not an oxidation state: in a salt it's usually smaller, and in an alloy it also counts how the atoms share the space.", "Our own script averages the atoms' charges, and gives any maximum of the density on a bond between two like atoms of a non-metal or metalloid to those atoms.", "Electrons between the atoms, as in an electride, count as an atom's unless the density has a maximum there."], "structure": {"cell": {"a": 7.833, "b": 3.607, "c": 5.811, "beta": 99.26}, "sites": [["Ni", "2a", 0, 0, 0], ["Ni", "4i", 0.2827, 0, 0.8534], ["Cu", "4i", 0.1406, 0, 0.4227], ["Al", "4i", 0.4225, 0, 0.2588]], "relaxed_in": "r²SCAN", "starting_structure": "a calculated one from the Alexandria database"}, "values": {"mean_charges_e": {"Ni": -0.82, "Cu": -0.58, "Al": 1.81}, "charges_of_unlike_sites_e": {"Ni1": -0.68, "Ni2": -0.89}, "mean_basin_volumes_Å3": {"Ni": 13.7, "Cu": 13.8, "Al": 6.2}}, "ground_state": {"method": "r²SCAN", "program": "our DFT code", "energy_above_hull_meV_per_atom": 94, "magnetic_order": "none"}, "run_times": {"this_property": ["Our DFT code, r²SCAN single point with Bader charges (7 atoms, 1,280 k-points): 31 s on 16 vCPUs (Intel Xeon)."]}}